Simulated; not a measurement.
{"formula": "Sc2Co5SnSi2", "space_group": "P4/mbm", "property": "relaxed structure and formation energy", "method": {"name": "r²SCAN", "program": "dft", "known_error": "On magnetic metals in our tests, it missed measured formation enthalpies by 0.08 eV per atom and volumes by 2% on average. Its competing phases and elements may have used any of our builds. Put on one zero, their energies agreed within 0.13 meV per atom in nine of ten, but about one magnetic run in fifty ended in another state."}, "notes": ["A learned potential took the relaxation's first steps, and DFT finished it. No distortion of lower symmetry was looked for, except any that an order of spins or orbitals brings, so the crystal may be unstable against one.", "The values with spin–orbit coupling rest on a further run, with no atom moved and the spins started along c. All the others leave it out.", "The hull is built from a list of measured and predicted phases of these elements, in the same method. Most of those were relaxed by a learned potential and then loosely by DFT, which in a few left the potential's cell as it was.", "In our tests the cohesive energies of 22 transition metals missed by 0.4 eV per atom on average, and a compound carries its elements' errors in proportion.", "The states at the Fermi level are averaged over about 0.1 eV.", "A label such as Co1 counts that element's sites, in the structure's order.", "Our list of phases has no other structure of this formula, so none was compared.", "r²SCAN puts the magnetic metals Cr, Fe and Co too low in energy beside many of their compounds, so one that has been made can seem unstable, most of all where that element is among its competing phases. In our tests, the formation energies of CoSb, Co₂P, Zr₂Co, HfCo₂, FeGe, FeSi and Cr₃Si lay about 0.1 to 0.2 eV per atom above measured ones, but those of Pt's alloys with Cr or Fe (CrPt₃, FePt, FePt₃ and Fe₃Pt) lay about as far below. r²SCAN puts grey tin, the reference for Sn, about 0.1 eV per atom too far below white tin, the metal (against the real difference in Mehl et al., arXiv:2010.07168). So a metal's formation energy can be about 0.1 eV too high for each Sn atom, as our fit to measured intermetallics also finds, with a wide scatter. That changes its energy above the hull only where elemental Sn is a competing phase.", "r²SCAN can give a metal moments that are too large, or that the real one lacks, and can choose the wrong order."], "caution": "Some of these results are doubtful; see the notes after them.", "structure": {"cell": {"a": 9.264, "c": 3.205}, "sites": [["Sc", "4g", 0.177, 0.677, 0], ["Co", "2c", 0, 0.5, 0.5], ["Co", "8j", 0.0639, 0.2185, 0.5], ["Sn", "2a", 0, 0, 0], ["Si", "4g", 0.3819, 0.8819, 0]], "relaxed_in": "r²SCAN", "before_relaxation": {"source": "a calculated one from the Alexandria database", "space_group": "P4/mbm", "cell": {"a": 9.067, "c": 3.364}, "sites": [["Sc", "4g", 0.1776, 0.6776, 0], ["Co", "2c", 0, 0.5, 0.5], ["Co", "8j", 0.0681, 0.2197, 0.5], ["Sn", "2a", 0, 0, 0], ["Si", "4g", 0.3821, 0.8821, 0]]}}, "values": {"formation_energy_eV_per_atom": -0.422, "energy_above_hull_meV_per_atom": 84, "cohesive_energy_eV_per_atom": 4.85, "band_gap_eV": 0.0, "states_at_fermi_level_per_eV_per_atom": 0.33, "unenhanced_sommerfeld_coefficient_mJ_per_K2_per_mol_of_atoms": 0.77, "density_g_per_cm3": 6.75, "volume_Å3_per_atom": 13.75, "magnetic_order": "ferromagnetic", "kind_of_order_is_decided_in_this_method": false, "net_moment_μB_per_formula_unit": 2.3, "formation_energy_with_spin_orbit_eV_per_atom": -0.422, "band_gap_with_spin_orbit_eV": 0.0, "states_at_fermi_level_with_spin_orbit_per_eV_per_atom": 0.33, "dimensions_of_bonding": 3, "is_polar": false, "nearest_neighbours_Å": {"Co–Si": 2.23, "Co–Sn": 2.65, "Sc–Si": 2.68}, "neighbours": {"Sc": "3 Si (1 at 2.68 and 2 at 2.79 Å), 10 Co (2 at 2.82 and 8 at 2.91 Å) and 2 Sc at 3.21 Å", "Co1": "4 Si at 2.23 Å, 4 Co at 2.67 Å and 4 Sc at 2.82 Å", "Co2": "2 Si at 2.26 Å (90° apart), 2 Sn at 2.65 Å, 2 Co at 2.67 and 2.85 Å and 4 Sc at 2.91 Å", "Sn": "8 Co at 2.65 Å [cube]", "Si": "6 Co (2 at 2.23 and 4 at 2.26 Å) and 3 Sc (1 at 2.68 and 2 at 2.79 Å)"}, "shortest_distances_of_other_pairs_Å": {"Si–Si": 3.09, "Sn–Sn": 3.21, "Sc–Sn": 3.41, "Sn–Si": 3.7}, "lowest_mixture_of_other_formulas": [{"formula": "ScCo2Si2", "space_group": "I4/mmm", "share_of_atoms": 0.5, "formation_energy_eV_per_atom": -0.72, "structure_is_from": "the Materials Project"}, {"formula": "ScCo2Sn", "space_group": "Fm-3m", "share_of_atoms": 0.4, "formation_energy_eV_per_atom": -0.364, "structure_is_from": "the Materials Project"}, {"formula": "Co", "share_of_atoms": 0.1}], "energy_above_that_mixture_meV_per_atom": 84, "lower_form_from_the_search_of_magnetic_orders": {"space_group": "P4/mbm", "cell": {"a": 9.237, "c": 6.441}, "sites": [["Sc", "4g", 0.1722, 0.6722, 0], ["Sc", "4h", 0.1859, 0.6859, 0.5], ["Co", "4f", 0, 0.5, 0.2218], ["Co", "16l", 0.0641, 0.2191, 0.257], ["Sn", "2a", 0, 0, 0], ["Sn", "2b", 0, 0, 0.5], ["Si", "4g", 0.3727, 0.8727, 0], ["Si", "4h", 0.3978, 0.8978, 0.5]]}}, "notes_on_the_results": {"notes": ["The search of magnetic orders also led to another form, with space group P4/mbm and 13.74 Å³ per atom, which is 4 meV per atom lower. That form is ferromagnetic, with moments of up to 0.92 μB within atomic spheres.", "Neighbours in that form: Sc1 has 3 Si (1 at 2.62 and 2 at 2.80 Å), 10 Co (2 at 2.66, 4 at 2.92 and 4 at 2.98 Å) and 2 Sc at 3.23 Å. Sc2 has 3 Si at 2.77 Å, 10 Co (4 at 2.81, 4 at 2.93 and 2 at 3.02 Å), 2 Sc at 3.23 Å and 2 Sn at 3.37 Å. Co1 has 4 Si (2 at 2.19 and 2 at 2.23 Å), 4 Sc (2 at 2.66 and 2 at 3.02 Å) and 5 Co (4 at 2.67 and 1 at 2.86 Å). Co2 has 2 Si at 2.26 and 2.30 Å (90° apart), 2 Sn at 2.63 and 2.68 Å, 4 Co (1 at 2.67, 1 at 2.83 and 2 at 2.98 Å) and 4 Sc at 2.81 to 2.98 Å. Sn1 has 8 Co at 2.68 Å [cube]. Sn2 has 8 Co at 2.63 Å, 2 Sn at 3.22 Å and 4 Sc at 3.37 Å. Si1 has 6 Co (2 at 2.19 and 4 at 2.26 Å) and 3 Sc (1 at 2.62 and 2 at 2.80 Å). Si2 has 6 Co (2 at 2.23 and 4 at 2.30 Å), 1 Si at 2.67 Å and 3 Sc at 2.77 Å. The shortest Sn–Si distance is 3.64 Å.", "The other values and the later notes are of the crystal, and not of that form.", "The formation energy is relative to hcp Sc (ferromagnetic in r²SCAN, unlike the real metal; the moments lower that metal by about 40 meV per Sc atom), ferromagnetic fcc Co (lower in r²SCAN than its usual form), grey Sn and diamond Si.", "The magnetic order is undecided, since the lowest states are too close to rank with confidence."]}, "run_times": {"relaxation_and_ground_state": ["The learned potential PET-OMat, first guess at the structure, which DFT may not use (20 atoms): 9 s on 4 vCPUs (Intel Xeon).", "r²SCAN single point, 3 runs (20 atoms): from 16 s (112 k-points, light settings) to 30 s (112 k-points, spin-polarised, light settings) on 4 vCPUs (Intel Xeon), summing to 71 s.", "r²SCAN single point, 21 runs (spin-polarised): from 13 s (20 atoms, 112 k-points, light settings) to 2.6 min (80 atoms, 96 k-points) on 16 vCPUs, summing to 17 min.", "r²SCAN relaxation, 10 runs: from 11 s (20 atoms, 144 k-points, 7 steps) to 5.9 min (80 atoms, 36 k-points, spin-polarised, 8 steps) on 16 vCPUs, summing to 19 min.", "r²SCAN single point with band energies (20 atoms, 384 k-points, bands at 108 k-points, spin-polarised): 63 s on 16 vCPUs (AMD EPYC).", "r²SCAN single point with density of states (20 atoms, 108 k-points, 864-point k-mesh for the density of states, spin-polarised): 44 s on 16 vCPUs (Intel Xeon).", "r²SCAN+SOC single point with density of states (20 atoms, 108 k-points, 864-point k-mesh for the density of states): 2.6 min on 16 vCPUs (Intel Xeon).", "Together these used 11 vCPU-hours."]}}